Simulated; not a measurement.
{"formula": "MgTe2", "space_group": "Pa-3", "property": "orbital make-up of the electronic states", "method": {"name": "r²SCAN+rVV10, with Löwdin's projections of the states", "program": "our DFT code", "known_error": "In our tests on 61 crystals, our DFT code and VASP agreed within 0.05 eV on a centre and 1 point on a share nine times in ten, but another choice of orbitals often changes a share by 10 to 60% of itself, and typically moves a centre by 0.1 eV, or by 0.3 for an early metal's d and 0.7 for a metal's p."}, "notes": ["Our DFT code projects the states on free atoms' orbitals, made orthogonal by Löwdin's method, and our own script averages over energy, so counts and shares are approximate.", "A shell's centre is the mean energy of the middle 80% of its filled states, over all its element's atoms, and its marks are the means around their 10% and 90% points. Its count includes its share of the bonds, so a formally empty shell has one too.", "Energies are from the valence-band top, and states are counted down to −17 eV. A shell may have gaps between its marks, so its centre is a mean and needn't be a level. Weight in a distant band can pull a mark far out, and the centre too.", "The shares of the highest filled and the lowest empty state are means over any states that are degenerate with them. Those within 0.3 eV can differ, since a flatter band nearby can outweigh that state.", "The rest of the states lies in shells that aren't named, such as most elements' outer s, or in no orbital, as between the atoms. Most metals' empty p shells aren't projected on, so their neighbours' counts and shares take in part of that weight.", "These states are calculated without spin–orbit coupling, which would split Te 5p.", "The remaining notes are on the crystal's structure and ground state.", "The gap in r²SCAN+rVV10 is typically 20 to 30% too narrow, by our tests."], "values": {"filled_shells": {"Te 5s": {"electrons_per_atom": 1.9, "centre_eV": -10.87, "lower_mark_eV": -12.2, "upper_mark_eV": -8.2}, "Te 5p": {"electrons_per_atom": 4.7, "centre_eV": -2.42, "lower_mark_eV": -4.6, "upper_mark_eV": -0.7}}, "shares_within_0.3_eV_of_the_valence_band_top_percent": {"Te 5p": 97, "the rest": 3}, "shares_within_0.3_eV_of_the_conduction_band_bottom_percent": {"Te 5p": 85, "Te 5s": 4, "the rest": 11}, "shares_of_the_highest_filled_state_percent": {"Te 5p": 98, "the rest": 2}, "shares_of_the_lowest_empty_state_percent": {"Te 5p": 89, "Te 5s": 2, "the rest": 9}}, "structure": {"cell": {"a": 7.044}, "sites": [["Mg", "4a", 0, 0, 0], ["Te", "8c", 0.3868, 0.3868, 0.3868]], "relaxed_in": "r²SCAN+rVV10", "starting_structure": "a measured one from the Crystallography Open Database"}, "ground_state": {"method": "r²SCAN+rVV10", "program": "our DFT code", "energy_above_hull_meV_per_atom": 0, "magnetic_order": "none"}, "run_times": {"this_property": ["Our DFT code, r²SCAN+rVV10 single point with density of states (12 atoms, 4×4×4 k-mesh, 8×8×8 k-mesh for the density of states): 31 s on 16 vCPUs (Intel Xeon)."]}}